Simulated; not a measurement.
{"formula": "Co3Rh2", "space_group": "C2/m", "property": "relaxed structure and formation energy", "method": {"name": "r²SCAN", "program": "dft", "known_error": "On magnetic metals in our tests, it missed measured formation enthalpies by 0.08 eV per atom and volumes by 2% on average. Its competing phases and elements may have used any of our builds. Put on one zero, their energies agreed within 0.13 meV per atom in nine of ten, but about one magnetic run in fifty ended in another state."}, "notes": ["A learned potential took the relaxation's first steps, and DFT finished it. No distortion of lower symmetry was looked for, except any that an order of spins or orbitals brings, so the crystal may be unstable against one.", "The hull is built from a list of measured and predicted phases of these elements, in the same method. Most of those were relaxed by a learned potential and then loosely by DFT, which in a few left the potential's cell as it was.", "In our tests the cohesive energies of 22 transition metals missed by 0.4 eV per atom on average, and a compound carries its elements' errors in proportion.", "The states at the Fermi level are averaged over about 0.1 eV.", "A label such as Co1 counts that element's sites, in the structure's order.", "The formation energy is relative to ferromagnetic fcc Co (lower in r²SCAN than its usual form) and fcc Rh.", "Our list of phases has no other structure of this formula, so none was compared.", "r²SCAN puts the magnetic metals Cr, Fe and Co too low in energy beside many of their compounds, so one that has been made can seem unstable, most of all where that element is among its competing phases. In our tests, the formation energies of CoSb, Co₂P, Zr₂Co, HfCo₂, FeGe, FeSi and Cr₃Si lay about 0.1 to 0.2 eV per atom above measured ones, but those of Pt's alloys with Cr or Fe (CrPt₃, FePt, FePt₃ and Fe₃Pt) lay about as far below.", "The calculation leaves out spin–orbit coupling, which is strong on Rh, and can change or remove the moments, and with them the order and any gap.", "r²SCAN can give a metal moments that are too large, or that the real one lacks, and can choose the wrong order."], "values": {"formation_energy_eV_per_atom": 0.024, "energy_above_hull_meV_per_atom": 49, "cohesive_energy_eV_per_atom": 4.99, "band_gap_eV": 0.0, "states_at_fermi_level_per_eV_per_atom": 0.85, "unenhanced_sommerfeld_coefficient_mJ_per_K2_per_mol_of_atoms": 1.99, "density_g_per_cm3": 10.25, "volume_Å3_per_atom": 12.39, "magnetic_order": "ferromagnetic", "kind_of_order_is_decided_in_this_method": true, "net_moment_μB_per_formula_unit": 7.86, "dimensions_of_bonding": 3, "is_polar": false, "nearest_neighbours_Å": {"Co–Rh": 2.54}, "neighbours": {"Co1": "6 Rh (4 at 2.56 and 2 at 2.65 Å) and 6 Co at 2.60 Å [cuboctahedron]", "Co2": "6 Rh (1 at 2.54, 2 at 2.59 and 3 at 2.62 Å) and 6 Co (2 at 2.56, 3 at 2.60 and 1 at 2.63 Å) [cuboctahedron]", "Rh": "9 Co at 2.54 to 2.65 Å and 3 Rh (1 at 2.62 and 2 at 2.65 Å) [cuboctahedron]"}, "lowest_mixture_of_other_formulas": [{"formula": "Co7Rh6", "space_group": "R-3m", "share_of_atoms": 0.867, "formation_energy_eV_per_atom": -0.029, "structure_is_from": "our own calculations"}, {"formula": "Co", "share_of_atoms": 0.133}], "energy_above_that_mixture_meV_per_atom": 49}, "structure": {"cell": {"a": 8.178, "b": 3.65, "c": 5.785, "beta": 134.14}, "sites": [["Co", "2a", 0, 0, 0], ["Co", "4i", 0.2015, 0, 0.5988], ["Rh", "4i", 0.4071, 0, 0.203]], "relaxed_in": "r²SCAN", "before_relaxation": {"source": "a calculated one from the Alexandria database", "space_group": "C2/m", "cell": {"a": 8.209, "b": 3.674, "c": 5.785, "beta": 134.26}, "sites": [["Co", "2a", 0, 0, 0], ["Co", "4i", 0.2009, 0, 0.5934], ["Rh", "4i", 0.4047, 0, 0.2014]]}}, "run_times": {"relaxation_and_ground_state": ["The learned potential PET-OMat, first guess at the structure, which DFT may not use (5 atoms): 8 s on 4 vCPUs (Intel Xeon).", "r²SCAN single point, 6 runs (5 atoms): from 16 s (160 k-points, spin-polarised) to 66 s (768 k-points, spin-polarised, light settings) on 4 vCPUs (Intel Xeon), summing to 3.6 min.", "r²SCAN single point, 22 runs (spin-polarised): from 5 s to 43 s (both of those: 10 atoms, 384 k-points, light settings) on 16 vCPUs, summing to 7.4 min.", "r²SCAN relaxation, 3 runs (spin-polarised): from 20 s (5 atoms, 640 k-points, 6 steps) to 38 s (10 atoms, 320 k-points, 9 steps) on 16 vCPUs (Intel Xeon), summing to 86 s.", "r²SCAN single point (5 atoms, 768 k-points, spin-polarised, light settings): 2.2 min on 4 vCPUs (Intel Xeon).", "r²SCAN single point with band energies, 2 runs (5 atoms, 1,440 k-points, spin-polarised): 11 s (bands at 466 k-points) and 21 s (bands at 467 k-points) on 16 vCPUs.", "Together these used 2.9 vCPU-hours."]}}